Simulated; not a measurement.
{"material": "amorphous Al₇₃Ba₂₂B₅ oxynitride with 47% N", "nominal_atomic_percent": {"Al": 34.34, "B": 2.35, "Ba": 10.35, "N": 24.89, "O": 28.06}, "how_its_cells_were_made": "The learned potential PET-MAD-S 1.6 cooled 6 melts of about 101 atoms (starting temperature 3700 to 4400 K) at 100 to 120 K/ps, with its pressure corrected to DFT's, to 45% of their starting temperature, and then to 300 K in a few ps. VASP, in r²SCAN+rVV10 without spin, then relaxed each glass's atoms and volume at 0 K. Springs kept the hot anions from pairing. So fast a quench leaves more disorder than a real glass has, and the composition may really crystallise or unmix.", "caution": "Some of these results are doubtful; see the notes after them.", "cell": "Number 2 of 6. One cell's values scatter about the glass's.", "atoms_in_the_cell": {"Al": 35, "B": 2, "Ba": 11, "N": 25, "O": 29}, "structure": {"method": "A learned potential's quench, last relaxed in r²SCAN+rVV10 by our DFT code.", "cubic_cell_side_angstrom": 11.259, "positions_angstrom": {"Al": [[1.75, 9.96, 7.79], [1.62, 7.63, 9.71], [5.18, 6.29, 1.37], [9.81, 0.52, 10.72], [5.18, 7.41, 8.46], [4.89, 9.53, 6.97], [4.67, 11.16, 1.12], [9.96, 0.09, 7.9], [7.97, 7.19, 2.64], [6.61, 4.25, 8.13], [7.33, 10.09, 9.53], [3.67, 8.43, 10.86], [8.94, 9.53, 0.85], [10.43, 8.89, 9.58], [9.46, 6.16, 4.9], [1.61, 10.62, 10.81], [0.05, 7.31, 6.98], [9.21, 3.08, 9.52], [3.13, 1.52, 3.92], [7.82, 1.24, 1.04], [0.69, 8.45, 1.22], [0.74, 1.1, 5.75], [5.34, 4.76, 10.2], [0.58, 1.61, 8.9], [6.55, 1.71, 10.1], [5.84, 2.7, 5.23], [4.71, 10.54, 9.23], [2.94, 5.54, 8.99], [9.51, 5.62, 7.83], [2.49, 5.81, 0.66], [1.24, 4.19, 7.33], [6.32, 8.75, 1.34], [0.74, 4.31, 10.29], [3.0, 7.23, 7.08], [6.98, 0.31, 6.97]], "B": [[7.11, 2.95, 3.07], [11.24, 7.87, 4.13]], "Ba": [[9.33, 3.04, 5.86], [4.23, 3.08, 1.41], [0.45, 0.98, 2.31], [8.35, 11.12, 4.01], [3.03, 9.49, 3.61], [8.01, 8.4, 6.63], [9.94, 4.08, 1.75], [1.6, 4.93, 4.2], [8.15, 6.39, 10.5], [5.78, 5.94, 5.03], [3.81, 2.17, 7.68]], "N": [[2.73, 5.34, 7.17], [1.44, 3.25, 8.93], [1.56, 8.29, 6.93], [3.67, 10.36, 10.84], [9.26, 11.26, 1.17], [4.67, 7.76, 6.58], [10.59, 7.59, 5.27], [8.11, 2.22, 2.58], [5.95, 5.85, 8.85], [9.28, 10.37, 9.41], [0.43, 0.81, 10.56], [3.56, 10.54, 7.78], [3.41, 7.43, 9.14], [8.42, 1.88, 10.64], [8.44, 4.28, 8.46], [6.38, 0.36, 8.81], [0.62, 7.99, 2.98], [6.12, 3.62, 3.65], [1.0, 9.34, 9.51], [6.02, 1.01, 0.52], [5.94, 9.07, 8.73], [0.58, 0.22, 7.46], [10.0, 7.44, 8.41], [5.7, 3.18, 9.43], [2.09, 7.59, 0.31]], "O": [[7.42, 9.22, 11.14], [8.83, 6.19, 1.59], [3.64, 5.77, 2.02], [6.21, 7.19, 2.44], [4.29, 1.96, 5.13], [10.55, 1.05, 4.74], [1.3, 10.1, 1.24], [6.16, 10.3, 6.04], [7.07, 1.59, 5.78], [8.58, 5.82, 6.36], [6.02, 5.05, 0.53], [3.63, 0.65, 2.41], [10.28, 4.15, 10.43], [1.27, 4.56, 0.72], [1.05, 2.87, 6.13], [11.14, 5.38, 7.07], [10.33, 8.54, 0.2], [3.59, 5.01, 10.59], [1.24, 5.9, 9.57], [5.92, 3.87, 6.55], [5.24, 9.84, 2.11], [2.28, 2.85, 3.18], [1.99, 0.4, 4.67], [5.11, 7.74, 0.31], [8.04, 8.9, 2.24], [8.06, 7.03, 4.31], [10.25, 4.82, 4.16], [10.06, 1.85, 8.44], [8.67, 11.01, 6.79]]}}, "density": {"method": "The volume that VASP's r²SCAN+rVV10 gave after the learned potential's quench.", "known_error": "It was 4% from the measured density (root mean square) in 45 oxide glasses and dense films.", "g_per_cm3": 3.83}, "thermal_conductivity": {"method": "Calculated by the harmonic theory of Allen and Feldman, in r²SCAN+rVV10 without spin, by our plane-wave PAW DFT code. That relaxed the cell's atoms again at its volume, to 0.003 eV/Å, and found its force constants by perturbation theory, at 500 eV and Γ. They were interpolated to 4×4×4 wavevectors, with the long-ranged forces of the Born charges. A mode's diffusivity sums its couplings to the others by the heat flux, and we gave that sum's delta function a Gaussian's standard deviation of 1.3 meV, which is four spacings of the lower half of the modes. The modes have Bose–Einstein statistics, and the structure is frozen at every temperature. Anharmonicity, the long free paths of sound waves, any electrons' heat and a film's interfaces are left out.", "known_error": "It usually reads low, and it failed its check on films. For about 55 bulk oxide glasses at room temperature, it gave a median 0.8 of the measured value, and 0.65 to 1.1 for eight in ten. About a quarter of those were measured as diffusivities, which we multiplied by our own heat capacities. For 19 oxide and nitride films the median was 0.8 too, but that range was 0.5 to 1.6, and it predicted the changes between one laboratory's films no better than assuming none. In–Zn and In–Ga–Zn oxides read 0.45 to 0.75, and no oxide of Hf or Zr could be checked. Other temperatures are nearly unchecked, and the cold values can be much lower still, as Si₃N₄'s was at 100 K.", "at_300_k_w_per_m_k": 0.76, "along_x_y_and_z_at_300_k_w_per_m_k": [0.848, 0.779, 0.652], "by_temperature_w_per_m_k": {"100 K": 0.317, "150 K": 0.482, "200 K": 0.605, "250 K": 0.694, "300 K": 0.76, "400 K": 0.844, "500 K": 0.892, "600 K": 0.922}}, "dielectric_response": {"method": "Perturbation theory in r²SCAN+rVV10 by our DFT code, on a shifted 2×2×2 mesh, with the ions' part from the harmonic modes at Γ. One soft mode can dominate that part in a cell.", "known_error": "These weren't themselves checked against measurements. In 356 oxide cells both constants were a median 2% above those of a method in VASP, whose static constant erred by about 25% against measured oxides. That one was 1.6 to 1.8 times too high for five of nine films with much La or Zr, and only 0.4 to 0.6 of the four highest measured constants, those of Nb₂O₅, SrTa₂O₆, LaLuO₃ and a bismuth borate.", "electronic_dielectric_constant": 3.57, "static_dielectric_constant": 10.5, "mean_born_charges_e": {"Al": 2.48, "B": 1.32, "Ba": 2.7, "N": -2.35, "O": -2.08}}, "notes_on_the_results": {"caution": ["In this cell, as last relaxed in r²SCAN+rVV10 by our DFT code, boron has only two neighbours within 2 Å at 2 of 2 sites. The learned potential's fast quench often leaves such atoms, which a real glass needn't have. In r²SCAN+rVV10, cells with them typically have a harmonic mode at 1,800 to 2,100 cm⁻¹, which cells without them lack."]}, "run_times": ["r²SCAN+rVV10 relaxation, perturbation theory with a field and Allen–Feldman sums in our DFT code (102 atoms): 422 s on 16 vCPUs (AMD EPYC)."]}